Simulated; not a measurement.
{"formula": "MnSnBr4", "space_group": "C2/m", "property": "effective masses", "method": {"name": "r²SCAN+U+rVV10 without spin–orbit coupling or phonons, as the bare bands' conductivity masses, averaged over each edge's carriers at 300 K", "program": "The DFT code and BoltzTraP2 26.3.1", "known_error": "We have no test on magnets, whose masses depend strongly on the functional and the U."}, "notes": ["The layers lie in the bc plane.", "A carrier's mass is the harmonic mean over directions.", "The distance to the next band is the least at one k-point, among the states within 0.1 eV of the edge.", "Spin–orbit coupling on its heavy atoms can change the masses markedly.", "The moments are held in their order, which a real crystal may have lost at 300 K. Another order, even of nearly the same energy, can halve or double a heavy mass.", "These masses can depend strongly on the U, and with the same U two codes differed by a quarter in one of our tests. Real carriers in such a crystal may hop as small polarons, which are left out.", "The remaining notes are on the crystal's structure and ground state.", "In our tests on five chlorides and bromides, the gap in r²SCAN with a U was up to 1.5 eV too narrow.", "r²SCAN+U+rVV10 can choose the wrong magnetic order, or give one to a crystal that really has none."], "structure": {"cell": {"a": 14.281, "b": 4.029, "c": 7.253, "beta": 118.82}, "sites": [["Mn", "2a", 0, 0, 0], ["Sn", "2d", 0, 0.5, 0.5], ["Br", "4i", 0.1278, 0, 0.8237], ["Br", "4i", 0.3777, 0, 0.7368]], "relaxed_in": "r²SCAN+U+rVV10 (U = 1.7 eV on Mn)", "starting_structure": "a calculated one from the Alexandria database"}, "values": {"electron_mass_mₑ": 0.63, "electron_masses_by_direction_mₑ": {"along c": 0.4, "along b": 0.47, "normal to the bc plane": 11}, "electron_mass_within_layers_mₑ": 0.43, "electron_density_of_states_mass_mₑ": 1.3, "effective_density_of_conduction_states_at_300_K_per_cm3": 3.6e+19, "distance_to_the_next_conduction_band_of_its_spin_eV": 0.33, "hole_mass_mₑ": 0.78, "hole_masses_by_direction_mₑ": {"at 12° from the normal to the ab plane": 0.43, "along b": 1.1, "at 12° from a": 1.7}, "hole_mass_within_layers_mₑ": 0.65, "hole_density_of_states_mass_mₑ": 0.87, "effective_density_of_valence_states_at_300_K_per_cm3": 2e+19, "distance_to_the_next_valence_band_of_its_spin_eV": 0.32}, "ground_state": {"method": "r²SCAN+U+rVV10", "program": "dft", "energy_above_hull_meV_per_atom": 43, "magnetic_order": "antiferromagnetic"}, "notes_on_the_results": {"notes": ["The magnetic cell is twice as large as the crystal's primitive cell. That folds the bands, so the next band can be the same one, brought from another wavevector."]}, "run_times": {"this_property": ["r²SCAN+U+rVV10 single point with band energies, 6 runs (12 atoms, 135 k-points, spin-polarised): from 5 s (bands at 14 k-points) to 57 s (bands at 255 k-points) on 16 vCPUs, summing to 3.5 min.", "BoltzTraP2, band interpolation and Boltzmann transport (12 atoms, 10 bands, 547 irreducible k-points): 27 s on 4 vCPUs (AMD EPYC).", "Together these used 58 vCPU-minutes."]}}